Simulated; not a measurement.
{"formula": "Yb2CdS4", "space_group": "Fd-3m", "property": "relaxed structure and ground state", "method": {"name": "revPBE+D3", "program": "dft", "in_general": "The crystal is relaxed with density functional theory in a plane-wave PAW code, using revPBE+D3, with spin. That is revPBE, a GGA functional, with the D3(BJ) correction for dispersion forces. DFT starts from a learned potential's guess (PET-MAD or PET-OMat) where that lies near the starting structure, and from the starting structure too where the guess goes far. A few collinear magnetic orders are tried wherever a moment survives, and the relaxation keeps the starting symmetry unless such an order lowers it. All this is at 0 K, for perfectly ordered crystals, without zero-point energy, spin–orbit coupling or a Hubbard U.", "caveats": ["The ground state's runs didn't search the filling of the open d or f shell, so a state of lower energy, perhaps with a gap, may have been missed."]}, "notes": ["Yb's 4f electrons are in the valence. Functionals often place such levels poorly, and we haven't tested revPBE+D3 on them."], "structure": {"origin_choice": 2, "cell": {"a": 11.023}, "sites": [["Yb", "16c", 0, 0, 0], ["Cd", "8b", 0.375, 0.375, 0.375], ["S", "32e", 0.2431, 0.2431, 0.2431]], "relaxed_in": "revPBE+D3", "starting_structure": "a calculated one from the Materials Project", "before_relaxation": {"space_group": "Fd-3m", "origin_choice": 2, "cell": {"a": 11.348}, "sites": [["Yb", "16c", 0, 0, 0], ["Cd", "8b", 0.375, 0.375, 0.375], ["S", "32e", 0.2451, 0.2451, 0.2451]]}}, "values": {"volume_Å3_per_atom": 23.92, "density_g_per_cm3": 5.82, "formation_energy_eV_per_atom": -1.427, "band_gap_eV": 0.0, "magnetic_order": "antiferromagnetic", "net_spin_moment_μB_per_formula_unit": 0.0, "largest_atomic_spin_moment_μB": 0.48}, "notes_on_the_results": {"notes": ["Relaxed Yb₂CdS₄: space group Fd-3m, 14 atoms in the primitive cell, 23.92 Å³ per atom, 5.82 g/cm³", "Neighbours: Yb has 6 S at 2.68 Å [YbS₆ octahedron, angles 87 to 93°]. Cd has 4 S at 2.52 Å [CdS₄ tetrahedron]. S has 1 Cd at 2.52 Å and 3 Yb at 2.68 Å. The shortest Yb–Yb distance is 3.90 Å.", "Formation energy: −1.427 eV per atom, from fcc Yb (space group Fm-3m), hcp Cd (space group P6_3/mmc) and orthorhombic S₈ (space group Fddd).", "Magnetism: antiferromagnetic, with no net moment. Spins are opposed in 1/3 of the Yb–Yb pairs at 3.90 Å. The spins form (100) layers 2.8 Å apart, two up and two down. The moments within atomic spheres, whose radii are about 0.4 of each atom's shortest bond and so grow with it, are Yb ±0.48; S ±0.06 and ±0.03 μB. DFT often gives a metal weak moments that the real one lacks, so these may not be real.", "This is the lowest state found from 14 collinear starts. On the structure relaxed from parallel spins, rougher runs with fewer k-points give the states these energies in meV per Yb, by the share of Yb–Yb pairs that are opposed: this order (1/3 at 3.90 Å and 2/3 at 6.75 Å), −3.6; parallel, 0; 2/3 at 3.90 Å and 1/3 at 6.75 Å, +1.3; half at 3.90 Å and half at 6.75 Å, +1.6. With the full k-points, and relaxed only where that promised a gain, this state lies 4.1 meV per Yb below parallel spins. Relaxing this order promised next to no gain, so its structure is the one to which the parallel start relaxed. The list leaves out further states, from +1.9 up.", "Band gap (revPBE+D3): none, so it is a metal. The density of states at the Fermi level, averaged over about 0.1 eV, is 1.34 per eV per atom."]}, "run_times": {"this_calculation": ["revPBE+D3 single point, 17 runs (14 atoms): from 5 s (5×5×5 k-mesh, light settings) to 2.0 min (4×4×4 k-mesh, spin-polarised, light settings) on 4 vCPUs, summing to 13 min.", "revPBE+D3 single point, 3 runs (28 atoms, spin-polarised): from 55 s (64 k-points, light settings) to 5.2 min (216 k-points) on 16 vCPUs, summing to 7.0 min.", "revPBE+D3 relaxation (14 atoms, 5×5×5 k-mesh, spin-polarised, 6 steps): 58 s on 16 vCPUs (Intel Xeon).", "revPBE+D3 single point with band energies (28 atoms, 216 k-points, bands at 42 k-points, spin-polarised): 4.3 min on 16 vCPUs (AMD EPYC).", "s-dftd3, D3 dispersion energies at several volumes (14 atoms): 1 s on 4 vCPUs (AMD EPYC).", "Together these used 4.1 vCPU-hours."]}}